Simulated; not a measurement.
{"formula": "ScPtGe", "space_group": "P-62m", "property": "orbital make-up of the electronic states", "method": {"name": "r²SCAN, with Löwdin's projections of the states", "program": "our DFT code", "known_error": "In our tests on 61 crystals, our DFT code and VASP agreed within 0.05 eV on a centre and 1 point on a share nine times in ten, but another choice of orbitals often changes a share by 10 to 60% of itself, and typically moves a centre by 0.1 eV, or by 0.3 for an early metal's d and 0.7 for a metal's p."}, "notes": ["Our DFT code projects the states on free atoms' orbitals, made orthogonal by Löwdin's method, and our own script averages over energy, so counts and shares are approximate.", "A shell's centre is the mean energy of the middle 80% of its filled states, over all its element's atoms, and its marks are the means around their 10% and 90% points. Its count includes its share of the bonds, so a formally empty shell has one too.", "Energies are from the Fermi level, and states are counted down to −12 eV, or −17 for Sc 3d, Ge 4s and Ge 4p. A shell may have gaps between its marks, so its centre is a mean and needn't be a level. Weight in a distant band can pull a mark far out, and the centre too.", "Densities of states are of both spins, and are converged to about 5%, except beside narrow peaks and in dips. Those at the Fermi level are averaged over about 0.1 eV, so beside a steep edge they take in its tail.", "The rest of the states lies in shells that aren't named, such as most elements' outer s, or in no orbital, as between the atoms. Most metals' empty p shells aren't projected on, so their neighbours' counts and shares take in part of that weight.", "The d shell of Sc is wide enough to take in part of the neighbours' states, so its weight in the filled states and at the Fermi level can be too high.", "These states are calculated without spin–orbit coupling, which would split Pt 5d."], "caution": "The crystal's structure or ground state is in some doubt; see the notes after the results.", "values": {"filled_shells": {"Sc 3d": {"electrons_per_atom": 1.8, "centre_eV": -2.75, "lower_mark_eV": -6.6, "upper_mark_eV": -0.4}, "Pt 5d": {"electrons_per_atom": 8.9, "centre_eV": -4.23, "lower_mark_eV": -5.7, "upper_mark_eV": -2.5}, "Ge 4s": {"electrons_per_atom": 1.5, "centre_eV": -9.31, "lower_mark_eV": -11.2, "upper_mark_eV": -3.4}, "Ge 4p": {"electrons_per_atom": 3.1, "centre_eV": -3.72, "lower_mark_eV": -6.6, "upper_mark_eV": -0.8}}, "states_at_the_fermi_level_per_eV_per_atom": 0.27, "mean_states_per_eV_per_atom_in_ranges_from_the_fermi_level": {"−1.5 to 0 eV": 0.45, "−0.3 to 0 eV": 0.28, "0 to 0.3 eV": 0.29, "0 to 1.5 eV": 0.52}, "shares_at_the_fermi_level_percent": {"Sc 3d": 43, "Ge 4p": 18, "Pt 5d": 17, "Ge 4s": 3, "the rest": 19}, "states_at_the_fermi_level_per_eV_per_atom_of_its_element": {"Sc 3d": 0.35, "Pt 5d": 0.14, "Ge 4s": 0.025, "Ge 4p": 0.15}}, "structure": {"cell": {"a": 6.993, "c": 3.682}, "sites": [["Sc", "3f", 0.3974, 0, 0], ["Pt", "1a", 0, 0, 0], ["Pt", "2d", "1/3", "2/3", 0.5], ["Ge", "3g", 0.7349, 0, 0.5]], "relaxed_in": "r²SCAN", "starting_structure": "a calculated one from the Open Quantum Materials Database"}, "ground_state": {"method": "r²SCAN", "program": "our DFT code", "energy_above_hull_meV_per_atom": 48, "magnetic_order": "none"}, "notes_on_the_results": {"notes": ["Within 1.5 eV of the Fermi level the density of states, per eV and atom and averaged over about 0.1 eV, is highest (1.02) at the upper end of that range. Within 1.5 eV of the Fermi level it is lowest (0.27) at −0.05 eV.", "The remaining notes are on the crystal's structure and ground state.", "The crystal lies 48 meV per atom above another structure of this formula, one from the Materials Project in space group Pnma."]}, "run_times": {"this_property": ["Our DFT code, r²SCAN single point with density of states (9 atoms, 360 k-points, 2,178-point k-mesh for the density of states): 37 s on 16 vCPUs (Intel Xeon)."]}}